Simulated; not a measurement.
{"formula": "VFe6Co", "space_group": "P4/mmm", "property": "optical response and colour of a metal", "method": {"name": "r²SCAN", "program": "dft", "known_error": "In our tests on 21 metals, its reflectance near 633 nm missed the measured one by 4 percentage points in the median, but by 19 to 28 in copper, TiN and AuAl₂, and in an earlier test by 38 in VN."}, "notes": ["The spectrum is that of independent particles, without local fields or spin–orbit coupling. The free electrons' damping isn't calculated, but taken as 0.1 eV. The transitions between bands are smeared by 0.1 eV, and their lifetimes, which would smooth peaks and dips, are left out.", "A reflectance is a flat surface's at normal incidence, and the colour is that of its mirror reflection in daylight. They and ε are means over polarisations. The film is free-standing and has that mean ε, and the sunlight is AM1.5G. The sphere is far smaller than the wavelength, and a value for a range is a mean over photon energy. The dip is the lowest clear local minimum from 390 to 750 nm, and its place is only rough.", "These are the figures of the magnetic order that is given, and can change much with that order. The plasma energy and colour can be far off if the moments are false.", "The lowest plasmon is taken as the first energy at which ε₁ rises through zero with an ε₂ under 2, or under 5 if that zero is sharp. The strongest peak of energy loss can lie far higher.", "The remaining notes are on the crystal's structure and ground state.", "r²SCAN puts the magnetic metals Cr, Fe and Co too low in energy beside many of their compounds, so one that has been made can seem unstable, most of all where that element is among its competing phases.", "r²SCAN can give a metal moments that are too large, or that the real one lacks, and can choose the wrong order."], "values": {"unscreened_plasma_energy_of_free_electrons_eV": 4.61, "least_unscreened_plasma_energy_over_polarisations_eV": 4.4, "polarisation_of_plasmon_and_onset": "none, as they are those of the mean ε", "lowest_plasmon_eV": 7.07, "interband_onset_eV": null, "reflectance_percent": {"450 nm": 59, "550 nm": 58, "633 nm": 59, "650 nm": 58}, "permittivity_at_633_nm": {"ε1": 1.7, "ε2": 29}, "dip_in_reflectance": {"wavelength_nm": 400, "reflectance_percent": 54}, "interband_ε2": {"0.5 eV": 64, "0.75 eV": 45, "1 eV": 29, "1.25 eV": 30, "1.5 eV": 31, "2 eV": 29, "3 eV": 19, "5 eV": 6.7}, "colour_CIELAB": {"L*": 81, "a*": 1, "b*": 0, "C*": 1}, "sunlight_absorbed_by_an_opaque_piece_percent": 39, "daylight_through_a_10_nm_film_percent": 16, "width_of_hyperbolic_range_eV": 0.0, "absorption_of_a_small_sphere_in_water_um2_per_um3": {"400 to 700 nm": 11, "700 to 1350 nm": 4.4}, "mean_interband_ε2_from_800_to_2500_nm": 37}, "structure": {"cell": {"a": 4.038, "c": 5.769}, "sites": [["V", "1a", 0, 0, 0], ["Fe", "1b", 0, 0, 0.5], ["Fe", "1c", 0.5, 0.5, 0], ["Fe", "4i", 0, 0.5, 0.2551], ["Co", "1d", 0.5, 0.5, 0.5]], "relaxed_in": "r²SCAN", "starting_structure": "a calculated one from the Open Quantum Materials Database"}, "ground_state": {"method": "r²SCAN", "program": "dft", "energy_above_hull_meV_per_atom": 14, "magnetic_order": "ferrimagnetic"}, "notes_on_the_results": {"notes": ["The free electrons' plasma energy is 4.61 eV (4.7 across c and 4.4 along c). The mean ε₁ first rises through zero at 1.10 eV, but with an ε₂ of 30 that is too damped to count as a plasmon. The lowest zero that is sharp, or has little loss, is the plasmon at 7.07 eV. By axis, the lowest plasmons are: 7.08 eV (a zero at 1.28 eV is too damped) across c and 7.06 eV (a zero at 0.91 eV is too damped) along c.", "Up to 8 eV, the mean ε₂ of the transitions between bands has a local peak of 6.4 at 7.6 eV. It is already over 1 at 0.3 eV, the lowest energy that is looked at, so no onset is given. A clear window, in which it stays under 1 just above the plasmon, is looked for only where the plasmon lies under 5 eV.", "At 633 nm, depending on the polarisation, it reflects 58% across c and 61% along c, a contrast of 3 points.", "The absorption of a small sphere of it in water has no strong, clear peak between 0.5 and 5 eV, but rises to 67 μm² per μm³ by 5 eV. The sphere's plasmon needs ε₁ near −3.5 and a small ε₂.", "From 0.92 eV to 1.27 eV, ε₁ is negative for one polarisation and positive for another, and that is the widest of several such stretches. But to count as hyperbolic it has to be larger in size than ε₂ in both, and no such range is 0.05 eV wide. Within that stretch it comes nearest at 1.04 eV, where ε is −11 + 30i across c and 10 + 30i along c."]}, "run_times": {"this_property": ["r²SCAN single point with independent-particle optics (8 atoms, 864 k-points, 146 bands, k·p interpolation between the k-points, spin-polarised): 3.9 min on 4 vCPUs (AMD EPYC)."]}}